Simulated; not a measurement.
{"formula": "Pd6Bi2Te", "space_group": "Immm", "property": "optical response and colour of a metal", "method": {"name": "r²SCAN", "program": "dft", "known_error": "In our tests on 21 metals, its reflectance near 633 nm missed the measured one by 4 percentage points in the median, but by 19 to 28 in copper, TiN and AuAl₂, and in an earlier test by 38 in VN."}, "notes": ["The spectrum is that of independent particles, without local fields or spin–orbit coupling. The free electrons' damping isn't calculated, but taken as 0.1 eV. The transitions between bands are smeared by 0.1 eV, and their lifetimes, which would smooth peaks and dips, are left out.", "A reflectance is a flat surface's at normal incidence, and the colour is that of its mirror reflection in daylight. They and ε are means over polarisations. The film is free-standing and has that mean ε, and the sunlight is AM1.5G. The sphere is far smaller than the wavelength, and a value for a range is a mean over photon energy. The dip is the lowest clear local minimum from 390 to 750 nm, and its place is only rough.", "The lowest plasmon is taken as the first energy at which ε₁ rises through zero with an ε₂ under 2, or under 5 if that zero is sharp. The strongest peak of energy loss can lie far higher. Over 8 eV ε₁ often grazes zero, so the plasmon can be many eV wide, and another zero could have counted. Its energy hasn't been tested against measurement."], "values": {"unscreened_plasma_energy_of_free_electrons_eV": 4.08, "least_unscreened_plasma_energy_over_polarisations_eV": 3.41, "polarisation_of_plasmon_and_onset": "along b", "lowest_plasmon_eV": 13.64, "interband_onset_eV": null, "reflectance_percent": {"450 nm": 43, "550 nm": 50, "633 nm": 50, "650 nm": 50}, "permittivity_at_633_nm": {"ε1": 0.21, "ε2": 16}, "dip_in_reflectance": {"wavelength_nm": 440, "reflectance_percent": 43}, "interband_ε2": {"0.5 eV": 87, "0.75 eV": 50, "1 eV": 29, "1.25 eV": 17, "1.5 eV": 15, "2 eV": 16, "3 eV": 14, "5 eV": 6.0}, "colour_CIELAB": {"L*": 76, "a*": -1, "b*": 6, "C*": 6}, "sunlight_absorbed_by_an_opaque_piece_percent": 42, "daylight_through_a_10_nm_film_percent": 29, "width_of_hyperbolic_range_eV": 0.0, "absorption_of_a_small_sphere_in_water_um2_per_um3": {"400 to 700 nm": 17, "700 to 1350 nm": 7.2}, "mean_interband_ε2_from_800_to_2500_nm": 35}, "structure": {"cell": {"a": 3.44, "b": 7.75, "c": 13.239}, "sites": [["Pd", "4g", 0, 0.2212, 0], ["Pd", "8l", 0, 0.2065, 0.3342], ["Bi", "4i", 0, 0, 0.165], ["Te", "2c", 0.5, 0.5, 0]], "relaxed_in": "r²SCAN", "starting_structure": "a calculated one from the Alexandria database"}, "ground_state": {"method": "r²SCAN", "program": "dft", "energy_above_hull_meV_per_atom": 103, "magnetic_order": "none"}, "notes_on_the_results": {"notes": ["The free electrons' plasma energy is 4.08 eV (3.4 along a, 4.6 along b and 4.2 along c). The plasmon is given for light polarised along b, where the crystal conducts best. That polarisation's ε₁ first rises through zero at 1.72 eV, but with an ε₂ of 14 that is too damped to count as a plasmon. The lowest zero that is sharp, or has little loss, is the plasmon at 13.64 eV.", "For light polarised along b, the ε₂ of the transitions between bands is already over 1 at 0.3 eV, the lowest energy that is looked at, so no onset is given. A clear window, in which it stays under 1 just above the plasmon, is looked for only where the plasmon lies under 5 eV.", "At 633 nm, by axis, ε is −1.8 + 20i along a, 3.7 + 17i along b and −1.2 + 12i along c. Depending on the polarisation, it reflects 55% along a, 48% along b and 47% along c, a contrast of 8 points.", "The absorption of a small sphere of it in water has no strong, clear peak between 0.5 and 5 eV, but rises to 79 μm² per μm³ by 5 eV. The sphere's plasmon needs ε₁ near −3.5 and a small ε₂.", "From 5.99 eV to 7.91 eV, ε₁ is negative for one polarisation and positive for another, and that is the widest of several such stretches. But to count as hyperbolic it has to be larger in size than ε₂ in both, and no such range is 0.05 eV wide. Within that stretch it comes nearest at 7.24 eV, where ε is −0.70 + 2.9i along a, −1.3 + 3.6i along b and 0.94 + 4.3i along c."]}, "run_times": {"this_property": ["r²SCAN single point with independent-particle optics (9 atoms, 400 k-points, 160 bands, k·p interpolation between the k-points): 5.5 min on 4 vCPUs (Intel Xeon)."]}}